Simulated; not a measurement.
{"material": "amorphous In₃₈Zn₃₅Ga₂₇ oxide", "family": "amorphous oxide semiconductors", "design": {"base": "Zn", "second": "In", "second_percent": 38, "third": "Ga", "third_percent": 27, "fourth": null, "fourth_percent": 0}, "nominal_atomic_percent": {"Ga": 11.61, "In": 16.34, "O": 56.99, "Zn": 15.05}, "method": "One cell of this glass, which learned potentials quenched from the melt and DFT then relaxed. One cell's values scatter about the glass's. Springs kept the hot anions from pairing. So fast a quench leaves more disorder than a real glass has, and the composition may really crystallise or unmix. VASP then calculated the cells in r²SCAN+rVV10 at one k-point, without spin. A cell counts as relaxed if no force is over 0.15 eV/Å. A learned potential proposes how the ions follow a strain or a field, and directions in which it slides are pinned. That can leave one cell's modulus a fifth too high. The moduli are Voigt's averages, an upper bound. Neighbours are counted within 1.32 times the cation's usual distance to its three nearest anions, and their means are over the cations. The mean bond length averages each kind of bond's median. The formation energy is from the elements' crystals and molecules, whose runs had their own cutoff and k-meshes, with no correction. The electrons' responses are plain r²SCAN's. ε∞ is from our DFT code, by perturbation theory on a 3×3×3 mesh, with the cells as VASP had relaxed them. The ions' part of κ is VASP's, with Born charges from a finite field at one k-point. The spectrum is VASP's, of independent electrons on a 3×3×3 mesh, with the empty bands raised by HSE06's shift. Tauc's line is fitted where α is 30,000 to 200,000 per cm, and no gap is given where it ends well below the cells' lowest transitions. The index is at 633 nm, from our DFT code's ε∞, with that spectrum's dispersion.", "check_against_measurements": {"summary": "Against measurements on dense films and bulk glasses of oxides and oxynitrides, this method's mean error, and its root-mean-square error in a change, were: density 1% low and 5% (45 cases); Young's modulus 18% low and 21% (29 cases); index 1% high and 3% (34 cases); dielectric constant κ 3% low and 37% (76 cases); Tauc gap 13% low and 23% (31 cases, and 1 with no value). Over amorphous materials of all sorts, they were 1% high and 2% for 50 bond lengths, and 1% high and 13% for 53 coordination numbers. No formation energy or thermal conductivity was compared. Those cases had ε∞ from VASP's finite field at one k-point, so the index and κ with our DFT code's ε∞ haven't been compared with measurements.", "properties": {"density": {"bar": "met", "least_change_taken_as_resolved": "12%"}, "Young's modulus": {"bar": "missed, with an error in a change of 21% (23% among films), against a bar of 11% and 64% for predicting no change", "least_change_taken_as_resolved": "26%"}, "refractive index": {"bar": "missed, with an error in a change of 4.1% among films, against a bar of 3.5% and 19% for predicting no change", "least_change_taken_as_resolved": "7%"}, "dielectric constant κ": {"bar": "missed, with an error in a change of 37% (45% among films), against a bar of 15% and 90% for predicting no change", "least_change_taken_as_resolved": "57%"}, "mean bond length": {"bar": "missed, with an error in a change of 2.7% among films, against a bar of 2% and 22% for predicting no change", "least_change_taken_as_resolved": "4%"}, "mean coordination number": {"bar": "missed, with an error in a change of 13% (15% among films), against a bar of 10% and 69% for predicting no change", "least_change_taken_as_resolved": "17%"}}}, "atoms_in_the_cell": {"Ga": 12, "In": 16, "O": 57, "Zn": 15}, "density_g_per_cm3": 6.05, "mean_coordination": 4.767, "mean_bond_length_angstrom": 2.034, "formation_energy_ev_per_atom": -1.773, "static_dielectric_constant": 16.014, "refractive_index": 2.098, "electronic_dielectric_constant": 4.171, "hse06_gap_between_levels_at_gamma_ev": 2.335, "failures": ["It gave no elastic constants. They came out unstable, which this method's noise can cause."], "structure_from_the_learned_potential": {"cubic_cell_side_angstrom": 10.815, "positions_angstrom": {"Ga": [[6.343, 5.348, 9.596], [10.464, 7.618, 2.711], [3.078, 8.87, 9.766], [7.133, 2.105, 8.671], [8.785, 2.3, 5.681], [2.717, 0.772, 2.658], [4.076, 0.806, 8.583], [8.755, 10.261, 9.015], [6.348, 0.209, 6.282], [1.324, 9.039, 6.898], [5.52, 7.417, 1.315], [10.482, 1.946, 2.72]], "In": [[1.207, 1.298, 7.11], [3.228, 5.659, 0.435], [7.891, 3.058, 0.792], [1.985, 6.804, 4.89], [1.279, 6.196, 7.966], [3.835, 4.276, 7.585], [10.671, 8.204, 10.046], [7.988, 9.496, 1.666], [9.542, 10.249, 4.874], [9.404, 4.489, 8.216], [6.831, 4.862, 6.134], [3.679, 10.354, 5.088], [6.776, 8.361, 4.387], [1.905, 3.075, 9.915], [4.833, 2.841, 0.637], [4.605, 7.524, 6.811]], "O": [[8.181, 3.859, 4.813], [5.606, 5.439, 7.908], [0.046, 5.001, 6.717], [1.735, 8.309, 8.595], [3.85, 2.574, 9.122], [9.403, 1.332, 4.036], [2.598, 1.273, 4.403], [6.701, 6.875, 10.625], [3.028, 6.083, 6.71], [4.317, 1.271, 1.885], [7.77, 3.199, 7.288], [10.438, 6.273, 9.303], [6.392, 2.886, 2.22], [4.48, 6.243, 2.32], [9.516, 1.787, 1.13], [2.906, 8.568, 5.794], [7.851, 4.303, 9.737], [8.11, 0.57, 6.121], [2.529, 4.944, 4.156], [1.057, 0.955, 1.961], [5.273, 1.082, 4.988], [1.295, 5.833, 1.214], [5.556, 9.374, 5.856], [5.05, 4.764, 10.737], [3.81, 10.548, 10.071], [9.98, 9.104, 8.259], [2.436, 3.023, 6.577], [5.812, 0.996, 7.868], [3.722, 7.787, 0.422], [1.357, 7.901, 3.27], [8.76, 1.237, 8.958], [6.99, 10.287, 3.31], [5.755, 6.663, 5.199], [6.074, 9.237, 0.675], [8.571, 8.482, 5.434], [0.232, 3.539, 3.462], [4.943, 4.067, 5.517], [7.108, 7.562, 2.439], [2.759, 3.505, 0.999], [6.479, 1.998, 10.389], [9.858, 9.45, 2.813], [8.974, 4.718, 1.502], [10.455, 2.457, 6.428], [0.512, 10.415, 6.03], [1.076, 1.276, 9.224], [4.524, 8.213, 8.709], [3.039, 0.139, 7.193], [1.393, 9.121, 0.345], [10.645, 3.672, 9.842], [9.746, 7.39, 1.018], [0.532, 7.487, 6.273], [3.476, 9.848, 2.815], [9.853, 6.342, 3.853], [2.531, 5.031, 9.227], [7.33, 9.316, 8.356], [8.321, 6.12, 7.091], [9.263, 9.902, 0.014]], "Zn": [[4.536, 5.377, 4.05], [10.538, 5.254, 0.251], [0.086, 10.301, 1.211], [3.844, 2.542, 5.173], [8.474, 8.065, 7.378], [2.502, 8.398, 1.874], [6.133, 8.631, 9.616], [8.096, 6.372, 1.147], [1.677, 4.431, 2.497], [0.889, 3.727, 5.448], [6.173, 1.278, 3.221], [9.743, 6.459, 5.738], [4.658, 10.413, 1.056], [10.225, 1.749, 10.112], [9.265, 4.569, 3.426]]}}, "structure_relaxed_by_dft": {"cubic_cell_side_angstrom": 10.782, "positions_angstrom": {"Ga": [[6.335, 5.331, 9.545], [10.46, 7.586, 2.672], [3.048, 8.859, 9.753], [7.087, 2.169, 8.688], [8.739, 2.28, 5.679], [2.714, 0.768, 2.655], [4.051, 0.805, 8.569], [8.71, 10.271, 8.947], [6.346, 0.171, 6.332], [1.359, 9.041, 6.862], [5.515, 7.391, 1.294], [10.449, 1.921, 2.725]], "In": [[1.182, 1.303, 7.098], [3.215, 5.651, 0.432], [7.854, 3.034, 0.803], [1.957, 6.77, 4.879], [1.266, 6.197, 7.939], [3.812, 4.266, 7.562], [10.622, 8.193, 9.985], [7.979, 9.48, 1.649], [9.515, 10.187, 4.865], [9.403, 4.414, 8.127], [6.805, 4.847, 6.088], [3.693, 10.312, 5.073], [6.748, 8.334, 4.363], [1.896, 3.064, 9.881], [4.813, 2.85, 0.67], [4.602, 7.482, 6.791]], "O": [[8.148, 3.84, 4.773], [5.581, 5.439, 7.866], [0.067, 5.019, 6.657], [1.716, 8.289, 8.568], [3.835, 2.585, 9.095], [9.389, 1.317, 4.06], [2.582, 1.257, 4.408], [6.709, 6.855, 10.568], [3.016, 6.06, 6.686], [4.328, 1.285, 1.923], [7.709, 3.182, 7.223], [10.371, 6.253, 9.249], [6.376, 2.924, 2.255], [4.469, 6.214, 2.308], [9.463, 1.758, 1.149], [2.913, 8.53, 5.759], [7.787, 4.179, 9.65], [8.11, 0.526, 6.134], [2.517, 4.916, 4.144], [1.064, 0.962, 1.935], [5.274, 1.063, 5.014], [1.281, 5.839, 1.213], [5.551, 9.314, 5.857], [5.041, 4.757, 10.7], [3.799, 10.533, 10.073], [9.93, 9.093, 8.205], [2.415, 3.0, 6.573], [5.784, 1.017, 7.876], [3.731, 7.76, 0.417], [1.372, 7.894, 3.268], [8.717, 1.284, 8.942], [6.976, 10.258, 3.293], [5.744, 6.626, 5.163], [6.078, 9.218, 0.662], [8.55, 8.41, 5.408], [0.237, 3.516, 3.46], [4.92, 4.04, 5.508], [7.099, 7.538, 2.425], [2.744, 3.498, 1.003], [6.426, 1.948, 10.413], [9.837, 9.42, 2.795], [8.951, 4.692, 1.469], [10.383, 2.499, 6.497], [0.517, 10.409, 5.993], [1.079, 1.243, 9.218], [4.491, 8.206, 8.675], [3.004, 0.103, 7.188], [1.403, 9.079, 0.331], [10.613, 3.651, 9.797], [9.72, 7.37, 0.986], [0.523, 7.497, 6.246], [3.5, 9.813, 2.809], [9.869, 6.305, 3.82], [2.511, 5.03, 9.209], [7.274, 9.327, 8.278], [8.291, 6.082, 7.072], [9.239, 9.891, 10.77]], "Zn": [[4.519, 5.343, 4.032], [10.504, 5.248, 0.227], [0.099, 10.267, 1.196], [3.836, 2.513, 5.176], [8.428, 8.021, 7.371], [2.52, 8.368, 1.874], [6.097, 8.645, 9.569], [8.077, 6.35, 1.154], [1.662, 4.413, 2.485], [0.895, 3.725, 5.422], [6.16, 1.296, 3.249], [9.692, 6.489, 5.702], [4.678, 10.401, 1.073], [10.195, 1.722, 10.108], [9.24, 4.546, 3.4]]}}, "run_times": ["r²SCAN response to a field in our DFT code, 4 runs (100 atoms): 27 to 43 s each on one H100."]}